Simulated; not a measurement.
{"formula": "BiFeCr2O8", "space_group": "C2/m", "property": "magnetocrystalline anisotropy and orbital moments", "method": {"name": "r²SCAN with spin–orbit coupling, in the projected form, by second variation, without the spins' canting", "program": "dft", "known_error": "Our tests hardly cover such a crystal, and so don't give its error. r²SCAN has no unique form for spins that can tilt. On 60 random magnets with small cells, in the DFT code but with older PAW data and coarser k-meshes, the spin–orbit part in its multicollinear form, which we trust less, differed from the projected form's by a median of 21%, and had the other sign for 6."}, "notes": ["With so heavy an element, second variation can be a third off a self-consistent result.", "The anisotropy is for 0 K, and includes the dipolar energy. We haven't tested the orbital moments against measurements.", "An element's sites are numbered as they come in the structure.", "The remaining notes are on the crystal's structure and ground state.", "In our tests on oxides, the gap in r²SCAN with a U missed measured ones by 0.5 eV on average, and was about as often too wide as too narrow.", "r²SCAN+U can choose the wrong magnetic order, or give one to a crystal that really has none."], "caution": "Some of these results are doubtful; see the notes after them.", "values": {"anisotropy_constant_MJ_per_m3": 0.15, "anisotropy_energy_meV_per_magnetic_atom": 0.041, "easy_axis": "b", "hard_axis": "[1 0 −0.19]", "direction_is_clear_of_the_known_error": false, "spin_magnetisation_T": 0.09, "orbital_moments_μB": {"spins along b": {"Fe": 0.019, "Cr": -0.036, "O1": -0.002}, "spins along [0.19 0 1]": {"Fe": 0.018, "Cr": -0.028, "O1": 0.004}}}, "structure": {"cell": {"a": 6.575, "b": 6.484, "c": 6.102, "beta": 91.35}, "sites": [["Bi", "2a", 0, 0, 0], ["Fe", "2c", 0, 0, 0.5], ["Cr", "4i", 0.4956, 0, 0.7382], ["O", "4i", 0.3171, 0, 0.5068], ["O", "4i", 0.32, 0, 0.0035], ["O", "8j", 0.002, 0.2061, 0.7378]], "relaxed_in": "r²SCAN+U (U = 2.5 eV on Fe and 1 eV on Cr)", "starting_structure": "a calculated one from the Alexandria database"}, "ground_state": {"method": "r²SCAN+U", "program": "dft", "energy_above_hull_meV_per_atom": 118, "magnetic_order": "ferrimagnetic"}, "notes_on_the_results": {"notes": ["In the calculated order, spins are parallel out to 3.19 Å, and opposed in all of the Cr–Fe pairs at 3.54 Å and in all at 3.55 Å. The real crystal's pattern can be another.", "These values may be far off, even in sign, since it is an insulator whose Cr has 2 of one spin's d orbitals, and none of the other's, over 80% full.", "Spin–orbit coupling is added to the collinear state by second variation. In r²SCAN the spin moments within atomic spheres are Fe 3.84, Cr −1.65, O1 0.20, O2 0.05, O3 0.10 μB. This calculation leaves out the U, so its moments and gap differ from the ground state's. The magnetic atoms are taken to be those of Fe and Cr. Without spin–orbit coupling, and on a rough k-mesh, the gap is about 0.2 eV.", "The easiest direction comes out as b. Spins along [0.19 0 1] cost 0.041 meV per magnetic atom more, and along [1 0 −0.19], the hardest, 0.443. The barrier between the first two is K = 0.150 MJ/m³, to within about 0.001 from the k-points and their smearing. K is less than semilocal functionals usually miss by in an insulator, so which direction is easier isn't settled.", "In meV per magnetic atom, the energy along [0.19 0 1] less that along b is made of +0.056 from spin–orbit coupling in second variation and −0.016 from the dipolar fields between the atoms (without a sample's shape). Half the change in each element's spin–orbit energy is Bi −0.008, Fe +0.001, Cr +0.063, O −0.002. That splits what two elements cause together equally between them, and would add up to the first part if second order were exact.", "Orbital moments are means over a site's atoms, projected on orthogonalised (Löwdin) atomic orbitals, in second variation, and positive where parallel to the atom's spin.", "The anisotropy field 2|K|/M would be 4.2 T and the hardness 4.84, but no field, magnetic hardness or energy product is given as a value, since K's sign isn't settled.", "The dipolar part is summed over the spin density of the run without spin–orbit coupling. It leaves out each atom's field on itself, taking an atom to be all the points that lie nearest to it. With touching spheres as the atoms, it would be −0.013 meV per magnetic atom, in place of −0.016.", "In its projected form, r²SCAN sees the spin density only along the direction that is being tested, so a tilt of the spins away from that direction has no exchange field. Symmetry lets the spins cant when they lie along some of these directions. The projected form leaves out the energy of that canting, which can exceed the whole anisotropy, and reverse its sign. Second variation in the multicollinear form, which includes canting but can also give an ion a false anisotropy, above all one of spin ½, would make the whole energy along [0.19 0 1] less that along b +0.004 meV per magnetic atom, in place of +0.041, and [0.06 0 1] the easiest direction.", "The finest k-mesh has 864 points, with a smearing of 0.05 eV. The directions are compared by their free energies at that smearing. The PAW data and the cutoff, of 594 eV, are the defaults of the DFT code."]}, "run_times": {"this_property": ["r²SCAN single point (12 atoms, 108 k-points, spin-polarised): 31 s on 4 vCPUs (Intel Xeon).", "NumPy and SciPy, dipolar sum over the spin density: 10 s on 4 vCPUs (Intel Xeon).", "r²SCAN single point with force-theorem magnetic anisotropy, continued from the converged state, 2 runs (12 atoms, 108 k-points, 864-point k-mesh for the non-self-consistent bands, spin-polarised): 4.6 to 6.8 min each on 4 vCPUs (Intel Xeon).", "Together these used 48 vCPU-minutes."]}}